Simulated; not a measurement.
{"formula": "Mg5Pt", "space_group": "P-62m", "property": "optical response and colour of a metal", "method": {"name": "r²SCAN", "program": "dft", "known_error": "In our tests on 21 metals, its reflectance near 633 nm missed the measured one by 4 percentage points in the median, but by 19 to 28 in copper, TiN and AuAl₂, and in an earlier test by 38 in VN."}, "notes": ["The spectrum is that of independent particles, without local fields or spin–orbit coupling. The free electrons' damping isn't calculated, but taken as 0.1 eV. The transitions between bands are smeared by 0.1 eV, and their lifetimes, which would smooth peaks and dips, are left out.", "A reflectance is a flat surface's at normal incidence, and the colour is that of its mirror reflection in daylight. They and ε are means over polarisations. The film is free-standing and has that mean ε, and the sunlight is AM1.5G. The sphere is far smaller than the wavelength, and a value for a range is a mean over photon energy.", "The lowest plasmon is taken as the first energy at which ε₁ rises through zero with an ε₂ under 2, or under 5 if that zero is sharp. The strongest peak of energy loss can lie far higher. Over 8 eV ε₁ often grazes zero, so the plasmon can be many eV wide, and another zero could have counted. Its energy hasn't been tested against measurement."], "values": {"unscreened_plasma_energy_of_free_electrons_eV": 6.47, "least_unscreened_plasma_energy_over_polarisations_eV": 6.33, "polarisation_of_plasmon_and_onset": "none, as they are those of the mean ε", "lowest_plasmon_eV": 11.57, "interband_onset_eV": null, "reflectance_percent": {"450 nm": 71, "550 nm": 73, "633 nm": 67, "650 nm": 67}, "permittivity_at_633_nm": {"ε1": -10, "ε2": 28}, "interband_ε2": {"0.5 eV": 74, "0.75 eV": 40, "1 eV": 20, "1.25 eV": 15, "1.5 eV": 18, "2 eV": 27, "3 eV": 8.2, "5 eV": 3.0}, "plasmonic_quality_−ε1/ε2_at_633_nm": 0.37, "colour_CIELAB": {"L*": 88, "a*": -3, "b*": 0, "C*": 3}, "sunlight_absorbed_by_an_opaque_piece_percent": 27, "daylight_through_a_10_nm_film_percent": 18, "width_of_hyperbolic_range_eV": 0.0, "absorption_of_a_small_sphere_in_water_um2_per_um3": {"400 to 700 nm": 13, "700 to 1350 nm": 4.9}, "mean_interband_ε2_from_800_to_2500_nm": 30}, "structure": {"cell": {"a": 5.243, "c": 4.76}, "sites": [["Mg", "2c", "1/3", "2/3", 0], ["Mg", "3g", 0.3105, 0, 0.5], ["Pt", "1a", 0, 0, 0]], "relaxed_in": "r²SCAN", "starting_structure": "a calculated one from the Alexandria database"}, "ground_state": {"method": "r²SCAN", "program": "dft", "energy_above_hull_meV_per_atom": 83, "magnetic_order": "none"}, "notes_on_the_results": {"notes": ["The free electrons' plasma energy is 6.47 eV (6.3 across c and 6.7 along c). With the transitions between bands, the lowest plasmon lies at 11.57 eV, where the mean ε₁ rises through zero and ε₂, with the free electrons' part, is 0.63.", "Up to 8 eV, the mean ε₂ of the transitions between bands has a local peak of 27 at 1.9 eV. It is already over 1 at 0.3 eV, the lowest energy that is looked at, so no onset is given. A clear window, in which it stays under 1 just above the plasmon, is looked for only where the plasmon lies under 5 eV.", "At 633 nm, depending on the polarisation, it reflects 66% across c and 71% along c, a contrast of 5 points.", "Between 0.5 and 5 eV, a small sphere of it in water absorbs with its most prominent peak at 1.50 eV, where its cross-section for each volume is 8.3 μm² per μm³ and ε is −3.9 + 15i for the polarisation that absorbs most. By 5 eV that cross-section has risen further, to 176. The sphere's plasmon needs ε₁ near −3.5 and a small ε₂.", "From 1.57 eV to 1.78 eV, ε₁ is negative for one polarisation and positive for another. But to count as hyperbolic it has to be larger in size than ε₂ in both, and no such range is 0.05 eV wide. Within that stretch it comes nearest at 1.64 eV, where ε is 2.8 + 22i across c and −20 + 21i along c."]}, "run_times": {"this_property": ["r²SCAN single point with independent-particle optics (6 atoms, 9×9×9 k-mesh, 74 bands, k·p interpolation between the k-points): 57 s on 4 vCPUs (AMD EPYC)."]}}